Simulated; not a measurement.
{"material": "Sr on AlP(110)", "family": "semiconductors under one contact", "design": {"semiconductor": "AlP", "face": "(110)", "contact": "Sr"}, "name": "Sr on AlP(110)", "semiconductor": "AlP", "semiconductor_face": "(110)", "contact": "Sr", "contact_structure": "fcc", "contact_space_group": "Fm-3m", "spin": "none, so any magnetic order is left out", "terminating_element": null, "segregated_element": null, "method": "Periodic cells of alternating semiconductor and contact, each with two interfaces and its own orientation of the contact, which takes the strain. The learned potential PET-MAD chose each cell's endings and arrangement. Our DFT code then relaxed all but the semiconductor's middle in r²SCAN (PAW, 480 eV). A barrier joins r²SCAN's Fermi level to the bulk's HSE06 band edges through the electrostatic potential in that middle, with spin–orbit coupling in the valence edge. It and the interface energy are means of the cell's two interfaces. The interface energy is against the bulk semiconductor and the strained contact, whose strain energy is the learned potential's, at the chemical potentials given, which are in the middle of any range that is left free, and against the pure element for any added atoms. That with no reservoir has each cell at the potentials that favour it least, of those that the two crystals allow. A relaxation has settled once its forces are under 0.12 eV/Å and the next step promises under 0.03 eV, or once they are under 0.35 eV/Å and two steps have gained under 0.03 eV.", "check_against_measurements": {"summary": "The calculated electron barriers were compared with 84 published values, for cleanly laid metals and a few silicides on 16 semiconductors, and their difference between two semiconductors under one contact was 0.42 eV off (root mean square), or 0.38 eV without two partly finished cases. Diamond, SiC, GaN and ZnO were then set aside, as their barriers had been 0.6 to 1.2 eV off in separate checks of changing the contact, and on the other eleven it was 0.30 eV off, against 0.58 eV for predicting none, with barriers that were 0.16 eV too low on average, and nearly 0.4 eV on ZnS, ZnTe and CdTe. The difference between two contacts on one III–V crystal was worse than predicting none, and so was that between two nitrides or other such compounds on Si or Ge. On Ge, counting a later comparison, six of the seven contacts that were calculated under 0.35 eV measure 0.49 to 0.60. The ordered alloys, InAs, GaSb, AlSb, AlP, BP, BAs, BeTe, CdSe, the polar faces of CdS, compound contacts on any of these but Si and Ge, hole barriers, interface energies and the effect of changing the face are unchecked.", "properties": {"electron barrier": {"bar": "missed, with an error in a change of 0.42 eV, against a bar of 0.40 and 1.50 for predicting no change, once two partly finished cases are counted", "least_change_taken_as_resolved": "0.45 eV"}}, "failed": {"a barrier's change between two contacts on one III–V crystal": "an error in a change of 0.22 eV, against a bar of 0.40 and 0.17 for predicting no change", "a barrier's change between two nitrides or other such compounds on Si or Ge": "an error in a change of 0.36 eV, against a bar of 0.40 and 0.26 for predicting no change"}}, "notes": ["every interface is clean and at 0 K; the search lets the outer 3 to 4 Å of each crystal mix, which for a reactive metal can take up most or all of the contact, as that may be only 11 Å thick", "the search is short and can miss the lowest arrangement, and the barriers have no image lowering or band bending", "the k-mesh is shifted to leave out the zone's centre, so states at a band's very edge aren't sampled; a negative barrier means that the Fermi level lies in the band, and its size is rough", "VASP supplied the band edges' small steps from the k-mesh to the true extrema, and the spin–orbit shift"], "caution": "Some of these results are doubtful; see the notes after them.", "electron_barrier_eV": 0.3, "hole_barrier_eV": 1.96, "hse06_band_gap_eV": 2.26, "interface_energy_J_per_m2": -0.93, "interface_energy_with_no_reservoir_J_per_m2": -0.56, "values_are": "means over the cells", "cells_without_a_result": 0, "barrier_standard_error_eV": 0.13, "barrier_standard_error_is": "from the difference between a cell's two interfaces", "chemical_potentials_against_the_elements_eV": {"Al": -0.75, "P": -0.75, "Sr": 0.0}, "cells": [{"contact_face": "(110)", "contact_strains_percent": [3.6, 3.6], "area_angstrom2": 84.7, "formula": "Al49P54Sr22", "electron_barrier_eV": 0.21, "hole_barrier_eV": 2.05, "interface_energy_J_per_m2": -1.02, "rough_electron_barriers_at_the_semiconductors_upper_and_lower_faces_from_the_field_in_its_middle_eV": [-0.17, 0.59], "k_mesh": [4, 2, 1], "largest_force_eV_per_angstrom": 0.033, "relaxation_settled": true, "thickest_mixed_layer_angstrom": 4.6, "contact_atoms": 22, "contact_atoms_over_3.6_angstrom_from_the_semiconductors": 2, "structure_from_the_learned_potential": {"lattice_angstrom": [[7.738, 0.0, 0.0], [0.0, 10.944, 0.0], [4.748, -3.644, 37.098]], "species": ["Sr", "Sr", "P", "P", "P", "Al", "Sr", "Sr", "Sr", "Sr", "P", "Al", "P", "Al", "P", "P", "P", "Al", "Al", "Al", "P", "Al", "Al", "Al", "Al", "P", "P", "Al", "P", "P", "Al", "P", "Al", "P", "Al", "P", "Al", "P", "Al", "P", "Al", "P", "Al", "P", "Al", "P", "Al", "P", "Al", "P", "Al", "P", "Al", "P", "Al", "P", "Al", "P", "Al", "P", "Al", "P", "Al", "P", "Al", "P", "Al", "P", "Al", "P", "Al", "P", "Al", "P", "Al", "P", "Al", "P", "Al", "P", "Al", "P", "Al", "P", "Al", "P", "P", "P", "P", "P", "Al", "Al", "Al", "Al", "Al", "Al", "Al", "Al", "P", "P", "P", "P", "Al", "Sr", "Al", "P", "P", "Sr", "Sr", "Sr", "Sr", "P", "P", "Sr", "P", "Sr", "Sr", "Sr", "Sr", "Sr", "Sr", "Sr", "Sr", "Sr", "Sr"], "cartesian_positions_angstrom": [[7.402, 5.293, -15.372], [3.513, 9.164, -14.852], [3.527, 2.711, -14.289], [1.646, 6.97, -13.841], [7.258, 3.067, -13.334], [5.129, 4.192, -13.348], [1.646, 0.985, -12.708], [5.491, 0.825, -12.641], [5.602, 7.373, -12.235], [1.976, 4.474, -12.051], [3.625, 9.686, -11.868], [1.731, 8.262, -11.775], [7.574, 9.694, -11.859], [6.487, 3.565, -11.064], [1.889, 1.546, -9.834], [1.95, 6.689, -9.862], [5.814, 1.495, -9.759], [3.748, 10.998, -9.789], [-0.003, 10.971, -9.781], [4.127, 5.476, -9.582], [5.887, 6.945, -9.482], [7.6, 5.37, -9.535], [1.943, 8.166, -7.861], [1.92, 2.691, -7.762], [5.81, 2.707, -7.694], [3.843, 9.622, -7.832], [0.041, 9.609, -7.816], [5.81, 8.31, -7.655], [3.864, 4.059, -7.729], [0.01, 4.06, -7.602], [0.033, -0.016, -5.82], [5.798, 6.865, -5.784], [0.004, 5.508, -5.758], [5.803, 1.316, -5.798], [3.848, -0.023, -5.82], [1.944, 6.868, -5.856], [3.869, 5.483, -5.8], [1.947, 1.364, -5.807], [1.935, 2.736, -3.869], [0.0, 9.576, -3.869], [1.935, 8.208, -3.869], [0.0, 4.104, -3.869], [5.804, 2.736, -3.869], [3.869, 9.576, -3.869], [5.804, 8.208, -3.869], [3.869, 4.104, -3.869], [3.869, 5.472, -1.935], [1.935, 1.368, -1.935], [3.869, 10.944, -1.935], [1.935, 6.84, -1.935], [0.0, 5.472, -1.935], [5.804, 1.368, -1.935], [0.0, 10.944, -1.935], [5.804, 6.84, -1.935], [5.804, 8.208, 0.0], [3.869, 4.104, 0.0], [5.804, 2.736, 0.0], [3.869, 9.576, 0.0], [1.935, 8.208, 0.0], [0.0, 4.104, 0.0], [1.935, 2.736, 0.0], [0.0, 9.576, 0.0], [0.0, 0.0, 1.935], [5.804, 6.84, 1.935], [0.0, 5.472, 1.935], [5.804, 1.368, 1.935], [3.869, 0.0, 1.935], [1.935, 6.84, 1.935], [3.869, 5.472, 1.935], [1.935, 1.368, 1.935], [1.935, 2.736, 3.869], [0.0, 9.576, 3.869], [1.935, 8.208, 3.869], [0.0, 4.104, 3.869], [5.804, 2.736, 3.869], [3.869, 9.576, 3.869], [5.804, 8.208, 3.869], [3.869, 4.104, 3.869], [3.889, 5.472, 5.78], [1.906, 1.359, 5.847], [3.842, 0.007, 5.774], [1.941, 6.826, 5.76], [0.02, 5.443, 5.811], [5.781, 1.361, 5.824], [-0.031, -0.002, 5.81], [5.836, 6.832, 5.829], [3.878, 4.079, 7.682], [3.837, 9.558, 7.704], [0.033, 4.077, 7.764], [7.688, 9.634, 7.833], [1.836, 8.19, 7.635], [5.764, 8.162, 7.783], [5.836, 2.76, 7.735], [1.979, 2.678, 7.821], [3.593, 5.394, 9.597], [4.474, 11.001, 9.489], [7.604, 5.398, 9.72], [7.683, 0.194, 9.731], [1.736, 6.818, 9.53], [5.6, 6.825, 9.8], [5.974, 1.754, 9.864], [2.218, 1.388, 9.923], [2.502, 3.666, 11.3], [2.371, 9.362, 10.642], [5.412, 8.876, 11.193], [0.177, 4.287, 11.843], [7.493, 9.791, 11.834], [5.204, 5.488, 12.551], [0.816, 1.453, 12.809], [4.93, 0.908, 12.657], [1.396, 6.905, 12.51], [4.043, 8.46, 13.156], [3.231, 3.234, 13.536], [6.679, 9.157, 14.652], [6.86, 1.269, 15.316], [3.1, 7.858, 16.046], [4.783, 3.374, 15.98], [1.478, 11.772, 17.158], [0.742, 4.231, 15.08], [-1.098, 6.879, 18.35], [2.579, 4.701, 18.926], [5.515, 11.066, 17.916], [4.654, 5.546, 22.204], [8.146, 1.714, 21.298], [2.352, 9.104, 20.582]]}, "structure_relaxed_in_r2scan": {"lattice_angstrom": [[7.738, 0.0, 0.0], [0.0, 10.944, 0.0], [4.79, -3.525, 37.171]], "species": ["Sr", "Sr", "P", "P", "P", "Al", "Sr", "Sr", "Sr", "Sr", "P", "Al", "P", "Al", "P", "P", "P", "Al", "Al", "Al", "P", "Al", "Al", "Al", "Al", "P", "P", "Al", "P", "P", "Al", "P", "Al", "P", "Al", "P", "Al", "P", "Al", "P", "Al", "P", "Al", "P", "Al", "P", "Al", "P", "Al", "P", "Al", "P", "Al", "P", "Al", "P", "Al", "P", "Al", "P", "Al", "P", "Al", "P", "Al", "P", "Al", "P", "Al", "P", "Al", "P", "Al", "P", "Al", "P", "Al", "P", "Al", "P", "Al", "P", "Al", "P", "Al", "P", "P", "P", "P", "P", "Al", "Al", "Al", "Al", "Al", "Al", "Al", "Al", "P", "P", "P", "P", "Al", "Sr", "Al", "P", "P", "Sr", "Sr", "Sr", "Sr", "P", "P", "Sr", "P", "Sr", "Sr", "Sr", "Sr", "Sr", "Sr", "Sr", "Sr", "Sr", "Sr"], "cartesian_positions_angstrom": [[7.328, 5.217, -15.385], [3.473, 9.094, -14.824], [3.529, 2.768, -14.258], [1.521, 6.952, -13.815], [7.215, 3.155, -13.167], [5.069, 4.244, -13.278], [1.637, 0.99, -12.809], [5.478, 0.838, -12.698], [5.689, 7.393, -12.258], [1.944, 4.506, -12.026], [3.63, 9.669, -11.846], [1.72, 8.259, -11.789], [7.591, 9.72, -11.854], [6.358, 3.602, -10.952], [1.898, 1.55, -9.862], [1.97, 6.69, -9.85], [5.8, 1.472, -9.75], [3.747, 10.996, -9.805], [0.005, 10.994, -9.805], [4.172, 5.437, -9.626], [5.889, 6.95, -9.478], [7.613, 5.412, -9.495], [1.957, 8.158, -7.87], [1.94, 2.688, -7.791], [5.814, 2.693, -7.694], [3.842, 9.63, -7.828], [0.059, 9.617, -7.828], [5.816, 8.33, -7.67], [3.879, 4.061, -7.727], [0.023, 4.046, -7.598], [0.042, -0.017, -5.838], [5.805, 6.87, -5.787], [0.01, 5.503, -5.772], [5.81, 1.314, -5.784], [3.848, -0.019, -5.83], [1.948, 6.868, -5.852], [3.876, 5.481, -5.818], [1.949, 1.374, -5.808], [1.935, 2.736, -3.869], [0.0, 9.576, -3.869], [1.935, 8.208, -3.869], [0.0, 4.104, -3.869], [5.804, 2.736, -3.869], [3.869, 9.576, -3.869], [5.804, 8.208, -3.869], [3.869, 4.104, -3.869], [3.869, 5.472, -1.935], [1.935, 1.368, -1.935], [3.869, 10.944, -1.935], [1.935, 6.84, -1.935], [0.0, 5.472, -1.935], [5.804, 1.368, -1.935], [0.0, 10.944, -1.935], [5.804, 6.84, -1.935], [5.804, 8.208, 0.0], [3.869, 4.104, 0.0], [5.804, 2.736, 0.0], [3.869, 9.576, 0.0], [1.935, 8.208, 0.0], [0.0, 4.104, 0.0], [1.935, 2.736, 0.0], [0.0, 9.576, 0.0], [0.0, 0.0, 1.935], [5.804, 6.84, 1.935], [0.0, 5.472, 1.935], [5.804, 1.368, 1.935], [3.869, 0.0, 1.935], [1.935, 6.84, 1.935], [3.869, 5.472, 1.935], [1.935, 1.368, 1.935], [1.935, 2.736, 3.869], [0.0, 9.576, 3.869], [1.935, 8.208, 3.869], [0.0, 4.104, 3.869], [5.804, 2.736, 3.869], [3.869, 9.576, 3.869], [5.804, 8.208, 3.869], [3.869, 4.104, 3.869], [3.89, 5.47, 5.791], [1.912, 1.362, 5.837], [3.852, 0.01, 5.783], [1.943, 6.83, 5.764], [0.02, 5.445, 5.818], [5.788, 1.374, 5.832], [-0.027, -0.002, 5.818], [5.832, 6.838, 5.825], [3.883, 4.08, 7.686], [3.851, 9.581, 7.719], [0.037, 4.081, 7.761], [7.702, 9.639, 7.834], [1.861, 8.2, 7.65], [5.774, 8.174, 7.778], [5.839, 2.756, 7.774], [1.981, 2.676, 7.819], [3.633, 5.418, 9.604], [4.433, 11.046, 9.525], [7.627, 5.413, 9.72], [7.682, 0.186, 9.744], [1.767, 6.825, 9.539], [5.636, 6.831, 9.773], [5.979, 1.752, 9.901], [2.206, 1.396, 9.899], [2.515, 3.659, 11.296], [2.37, 9.356, 10.698], [5.437, 8.856, 11.19], [0.212, 4.276, 11.773], [7.487, 9.782, 11.829], [5.254, 5.444, 12.609], [0.744, 1.475, 12.802], [4.854, 0.784, 12.846], [1.449, 6.836, 12.577], [4.089, 8.432, 13.11], [3.216, 3.233, 13.502], [6.737, 9.074, 14.749], [6.837, 1.29, 15.28], [3.136, 7.904, 16.049], [4.774, 3.408, 15.998], [1.479, 11.811, 17.158], [0.751, 4.21, 15.185], [-1.124, 6.82, 18.403], [2.563, 4.712, 18.977], [5.529, 11.102, 17.967], [4.663, 5.672, 22.191], [8.139, 1.846, 21.355], [2.046, 9.065, 20.466]]}}, {"contact_face": "(111)", "contact_strains_percent": [3.6, 1.5], "area_angstrom2": 84.7, "formula": "Al46P52Sr25", "electron_barrier_eV": 0.39, "hole_barrier_eV": 1.87, "interface_energy_J_per_m2": -0.99, "depth_of_the_deepest_atom_whose_bonding_differs_from_the_bulks_angstrom": 3.8, "k_mesh": [4, 2, 1], "largest_force_eV_per_angstrom": 0.085, "relaxation_settled": true, "thickest_mixed_layer_angstrom": 3.3, "contact_atoms": 25, "contact_atoms_over_3.6_angstrom_from_the_semiconductors": 5, "structure_from_the_learned_potential": {"lattice_angstrom": [[-7.738, 0.0, 0.0], [-3.869, -10.944, 0.0], [2.524, -5.285, 38.671]], "species": ["P", "P", "P", "Sr", "Sr", "Sr", "Sr", "Sr", "Al", "P", "P", "P", "P", "Al", "Al", "Al", "Al", "Al", "Al", "Al", "Al", "P", "P", "P", "P", "Al", "P", "Al", "P", "Al", "P", "Al", "P", "Al", "P", "Al", "P", "Al", "P", "Al", "P", "Al", "P", "Al", "P", "Al", "P", "Al", "P", "Al", "P", "Al", "P", "Al", "P", "Al", "P", "Al", "P", "Al", "P", "Al", "P", "Al", "P", "Al", "P", "Al", "P", "Al", "P", "Al", "P", "Al", "P", "Al", "P", "Al", "P", "Al", "P", "P", "P", "P", "Al", "Al", "P", "Al", "Al", "Al", "Al", "Al", "P", "P", "P", "P", "Al", "Sr", "P", "Sr", "P", "Sr", "Sr", "Sr", "Al", "P", "P", "P", "Sr", "Sr", "Sr", "Sr", "Sr", "Sr", "Sr", "Sr", "Sr", "Sr", "Sr", "Sr", "Sr", "Sr", "Sr"], "cartesian_positions_angstrom": [[-1.832, -1.802, -13.992], [-6.055, -8.217, -14.156], [-5.607, -3.977, -13.936], [-4.897, -10.318, -12.53], [-7.664, -3.084, -11.896], [-3.815, -2.594, -11.82], [-8.334, -8.207, -12.119], [-5.182, -6.301, -12.042], [-5.841, -0.176, -11.579], [-5.834, -9.4, -9.873], [-1.868, -4.046, -9.769], [-5.732, -4.112, -9.757], [-9.79, -9.269, -9.768], [-7.719, -5.686, -9.867], [-3.974, 0.204, -9.679], [-7.717, 0.112, -9.572], [-3.774, -5.065, -9.015], [-5.855, -8.233, -7.791], [-1.916, -2.699, -7.786], [-9.626, -8.198, -7.684], [-5.782, -2.733, -7.793], [-7.733, -6.81, -7.747], [-3.871, -6.901, -7.655], [-3.868, -1.318, -7.826], [-7.712, -1.359, -7.74], [-7.737, -5.455, -5.8], [-9.658, -9.599, -5.797], [-3.877, -5.451, -5.749], [-5.797, -9.578, -5.834], [-3.853, -0.018, -5.811], [-5.804, -4.076, -5.83], [0.004, -0.0, -5.785], [-1.941, -4.077, -5.839], [-5.804, -2.736, -3.869], [-7.738, -6.84, -3.869], [-1.935, -2.736, -3.869], [-3.869, -6.84, -3.869], [-5.804, -8.208, -3.869], [-3.869, -1.368, -3.869], [-9.673, -8.208, -3.869], [-7.738, -1.368, -3.869], [-3.869, 0.0, -1.935], [-5.804, -4.104, -1.935], [0.0, 0.0, -1.935], [-1.935, -4.104, -1.935], [-3.869, -5.472, -1.935], [-5.804, -9.576, -1.935], [-7.738, -5.472, -1.935], [-9.673, -9.576, -1.935], [-5.804, -8.208, 0.0], [-3.869, -1.368, 0.0], [-9.673, -8.208, 0.0], [-7.738, -1.368, 0.0], [-1.935, -2.736, 0.0], [-3.869, -6.84, 0.0], [-5.804, -2.736, 0.0], [-7.738, -6.84, 0.0], [-3.869, -5.472, 1.935], [-5.804, -9.576, 1.935], [-7.738, -5.472, 1.935], [-9.673, -9.576, 1.935], [0.0, 0.0, 1.935], [-1.935, -4.104, 1.935], [-3.869, 0.0, 1.935], [-5.804, -4.104, 1.935], [-1.935, -2.736, 3.869], [-3.869, -6.84, 3.869], [-5.804, -2.736, 3.869], [-7.738, -6.84, 3.869], [-9.673, -8.208, 3.869], [-7.738, -1.368, 3.869], [-5.804, -8.208, 3.869], [-3.869, -1.368, 3.869], [-0.025, 0.02, 5.787], [-1.9, -4.12, 5.81], [-3.909, 0.016, 5.738], [-5.782, -4.142, 5.795], [-7.727, -5.512, 5.835], [-9.699, -9.561, 5.818], [-3.827, -5.485, 5.768], [-5.84, -9.546, 5.875], [-3.878, -1.414, 7.68], [-3.794, -6.887, 7.737], [-7.751, -1.342, 7.743], [-5.901, -2.775, 7.679], [-1.916, -2.731, 7.702], [-7.751, -6.786, 7.89], [-5.777, -8.133, 7.809], [-9.584, -8.272, 7.793], [-7.456, -10.31, 8.754], [-3.978, -5.058, 9.1], [-7.595, -0.032, 9.707], [-5.992, -4.095, 9.672], [-2.133, -3.855, 9.768], [-9.434, -9.643, 9.758], [-5.561, -9.474, 9.815], [-8.065, -5.464, 9.911], [-4.508, -1.72, 10.797], [-7.403, -1.322, 11.756], [-3.031, -8.163, 11.991], [-8.422, -6.252, 12.149], [-6.973, -8.905, 12.379], [-5.803, -4.909, 12.51], [-1.662, -3.368, 12.76], [-5.768, -0.415, 13.425], [-0.519, -0.51, 13.702], [-4.515, -2.551, 13.898], [-4.912, -7.215, 14.132], [-7.517, -6.75, 15.541], [-3.708, -4.941, 15.814], [-6.998, -2.43, 15.917], [-3.121, -0.545, 15.602], [-3.456, -9.25, 15.733], [-5.966, -9.187, 19.29], [-9.843, -6.947, 19.341], [-5.99, -4.818, 19.416], [-2.096, -2.616, 19.363], [-5.877, -0.341, 19.334], [-0.716, -0.267, 23.032], [-8.443, -9.087, 23.004], [-4.515, -7.091, 23.161], [-8.624, -4.917, 23.187], [-4.846, -2.529, 22.964]]}, "structure_relaxed_in_r2scan": {"lattice_angstrom": [[-7.738, 0.0, 0.0], [-3.869, -10.944, 0.0], [2.585, -5.253, 38.725]], "species": ["P", "P", "P", "Sr", "Sr", "Sr", "Sr", "Sr", "Al", "P", "P", "P", "P", "Al", "Al", "Al", "Al", "Al", "Al", "Al", "Al", "P", "P", "P", "P", "Al", "P", "Al", "P", "Al", "P", "Al", "P", "Al", "P", "Al", "P", "Al", "P", "Al", "P", "Al", "P", "Al", "P", "Al", "P", "Al", "P", "Al", "P", "Al", "P", "Al", "P", "Al", "P", "Al", "P", "Al", "P", "Al", "P", "Al", "P", "Al", "P", "Al", "P", "Al", "P", "Al", "P", "Al", "P", "Al", "P", "Al", "P", "Al", "P", "P", "P", "P", "Al", "Al", "P", "Al", "Al", "Al", "Al", "Al", "P", "P", "P", "P", "Al", "Sr", "P", "Sr", "P", "Sr", "Sr", "Sr", "Al", "P", "P", "P", "Sr", "Sr", "Sr", "Sr", "Sr", "Sr", "Sr", "Sr", "Sr", "Sr", "Sr", "Sr", "Sr", "Sr", "Sr"], "cartesian_positions_angstrom": [[-1.898, -1.817, -13.995], [-6.23, -8.226, -14.183], [-5.702, -3.96, -13.97], [-5.002, -10.319, -12.563], [-7.719, -3.104, -11.969], [-3.843, -2.68, -11.858], [-8.578, -7.951, -12.241], [-5.214, -6.312, -12.145], [-5.834, -0.086, -11.58], [-5.811, -9.474, -9.848], [-1.849, -4.06, -9.762], [-5.746, -4.142, -9.771], [-9.717, -9.306, -9.76], [-7.705, -5.658, -9.826], [-3.951, 0.139, -9.69], [-7.671, 0.09, -9.585], [-3.764, -5.152, -9.15], [-5.828, -8.26, -7.809], [-1.913, -2.711, -7.797], [-9.615, -8.181, -7.703], [-5.759, -2.751, -7.814], [-7.704, -6.819, -7.735], [-3.864, -6.898, -7.657], [-3.857, -1.327, -7.796], [-7.696, -1.371, -7.742], [-7.724, -5.456, -5.808], [-9.654, -9.585, -5.803], [-3.871, -5.449, -5.768], [-5.789, -9.577, -5.827], [-3.85, -0.012, -5.817], [-5.794, -4.075, -5.829], [0.014, -0.004, -5.801], [-1.931, -4.079, -5.834], [-5.804, -2.736, -3.869], [-7.738, -6.84, -3.869], [-1.935, -2.736, -3.869], [-3.869, -6.84, -3.869], [-5.804, -8.208, -3.869], [-3.869, -1.368, -3.869], [-9.673, -8.208, -3.869], [-7.738, -1.368, -3.869], [-3.869, 0.0, -1.935], [-5.804, -4.104, -1.935], [0.0, 0.0, -1.935], [-1.935, -4.104, -1.935], [-3.869, -5.472, -1.935], [-5.804, -9.576, -1.935], [-7.738, -5.472, -1.935], [-9.673, -9.576, -1.935], [-5.804, -8.208, 0.0], [-3.869, -1.368, 0.0], [-9.673, -8.208, 0.0], [-7.738, -1.368, 0.0], [-1.935, -2.736, 0.0], [-3.869, -6.84, 0.0], [-5.804, -2.736, 0.0], [-7.738, -6.84, 0.0], [-3.869, -5.472, 1.935], [-5.804, -9.576, 1.935], [-7.738, -5.472, 1.935], [-9.673, -9.576, 1.935], [0.0, 0.0, 1.935], [-1.935, -4.104, 1.935], [-3.869, 0.0, 1.935], [-5.804, -4.104, 1.935], [-1.935, -2.736, 3.869], [-3.869, -6.84, 3.869], [-5.804, -2.736, 3.869], [-7.738, -6.84, 3.869], [-9.673, -8.208, 3.869], [-7.738, -1.368, 3.869], [-5.804, -8.208, 3.869], [-3.869, -1.368, 3.869], [-0.001, 0.031, 5.794], [-1.917, -4.11, 5.812], [-3.872, 0.046, 5.792], [-5.796, -4.159, 5.773], [-7.746, -5.512, 5.861], [-9.68, -9.557, 5.814], [-3.834, -5.498, 5.812], [-5.793, -9.54, 5.828], [-3.899, -1.432, 7.67], [-3.808, -6.918, 7.754], [-7.741, -1.348, 7.741], [-5.892, -2.803, 7.677], [-1.93, -2.724, 7.73], [-7.758, -6.78, 7.904], [-5.825, -8.214, 7.834], [-9.544, -8.324, 7.841], [-7.531, -10.232, 8.661], [-3.986, -5.055, 9.101], [-7.608, -0.076, 9.753], [-6.013, -4.093, 9.668], [-2.123, -3.862, 9.782], [-9.482, -9.693, 9.832], [-5.565, -9.53, 9.842], [-8.06, -5.442, 9.91], [-4.461, -1.705, 10.704], [-7.395, -1.466, 11.765], [-3.179, -7.955, 11.74], [-8.446, -6.249, 12.145], [-7.054, -8.907, 12.32], [-5.902, -4.797, 12.524], [-1.708, -3.396, 12.769], [-5.758, -0.406, 13.332], [-0.457, -0.514, 13.675], [-4.485, -2.514, 13.892], [-4.918, -7.152, 14.041], [-7.492, -6.746, 15.518], [-3.778, -4.958, 15.828], [-6.947, -2.404, 15.912], [-3.082, -0.556, 15.613], [-3.448, -9.191, 15.63], [-5.96, -9.123, 19.199], [-9.842, -6.916, 19.33], [-5.975, -4.788, 19.461], [-2.107, -2.563, 19.38], [-5.92, -0.258, 19.318], [-0.757, -0.222, 23.001], [-8.46, -9.082, 23.027], [-4.577, -7.118, 23.081], [-8.66, -4.928, 23.178], [-4.972, -2.454, 22.928]]}}, {"contact_face": "(100)", "contact_strains_percent": [0.3, -5.5], "area_angstrom2": 105.9, "formula": "Al58P64Sr29", "electron_barrier_eV": 0.31, "hole_barrier_eV": 1.95, "interface_energy_J_per_m2": -0.79, "depth_of_the_deepest_atom_whose_bonding_differs_from_the_bulks_angstrom": 3.8, "k_mesh": [4, 2, 1], "largest_force_eV_per_angstrom": 0.237, "relaxation_settled": true, "thickest_mixed_layer_angstrom": 4.9, "contact_atoms": 29, "contact_atoms_over_3.6_angstrom_from_the_semiconductors": 4, "structure_from_the_learned_potential": {"lattice_angstrom": [[-7.738, 5.472, 0.0], [-3.869, -10.944, 0.0], [4.547, 1.474, 36.476]], "species": ["P", "P", "Al", "Sr", "P", "P", "Sr", "Sr", "Sr", "Sr", "P", "P", "P", "Al", "P", "P", "Al", "Al", "Al", "Al", "Al", "Al", "Al", "Al", "Al", "P", "P", "P", "P", "P", "Al", "P", "Al", "P", "Al", "P", "Al", "P", "Al", "P", "Al", "P", "Al", "P", "Al", "P", "Al", "P", "Al", "P", "Al", "P", "Al", "P", "Al", "P", "Al", "P", "Al", "P", "Al", "P", "Al", "P", "Al", "P", "Al", "P", "Al", "P", "Al", "P", "Al", "P", "Al", "P", "Al", "P", "Al", "P", "Al", "P", "Al", "P", "Al", "P", "Al", "P", "Al", "P", "Al", "P", "Al", "P", "Al", "P", "Al", "P", "Al", "P", "P", "P", "P", "P", "Al", "P", "Al", "Al", "Al", "Al", "Al", "Al", "Al", "P", "Al", "P", "P", "P", "Al", "P", "Sr", "Al", "Al", "P", "Sr", "P", "Sr", "Sr", "Sr", "Sr", "P", "P", "Sr", "Sr", "Sr", "Sr", "Sr", "Sr", "P", "Sr", "Sr", "Sr", "Sr", "Sr", "Sr", "Sr", "Sr", "Sr", "Sr", "Sr", "Sr"], "cartesian_positions_angstrom": [[-8.325, 0.615, -15.159], [-2.745, -1.322, -14.426], [-9.832, -4.928, -12.439], [-8.414, 1.11, -12.306], [-7.462, -5.689, -11.938], [-7.539, 4.244, -11.798], [-7.422, -2.655, -11.397], [-2.941, -1.467, -11.33], [-4.884, 2.792, -11.262], [-4.638, -6.855, -11.129], [-5.828, -0.074, -11.146], [-2.125, 1.387, -9.955], [-9.701, -3.955, -9.808], [-7.746, 5.522, -9.792], [-1.716, -3.94, -9.657], [-5.542, -4.06, -9.642], [-7.663, -5.283, -9.602], [-7.228, 0.546, -9.24], [-4.394, 0.514, -9.176], [-3.598, -4.832, -8.655], [-5.841, 2.55, -7.765], [-5.89, -8.306, -7.86], [-9.626, -2.73, -7.782], [-5.75, -2.724, -7.692], [-1.819, -2.588, -7.699], [-7.797, -6.89, -7.858], [-7.677, -1.326, -7.811], [-7.628, 4.186, -7.793], [-3.852, -1.303, -7.753], [-3.882, -6.938, -7.759], [-3.843, 0.02, -5.76], [-5.818, -4.126, -5.804], [-7.749, -5.514, -5.832], [-5.804, 1.345, -5.762], [-7.696, 5.494, -5.799], [-1.956, -4.098, -5.86], [-3.902, -5.503, -5.767], [-1.911, 1.383, -5.851], [-7.741, -0.017, -5.792], [-9.63, -4.082, -5.835], [-5.804, -8.208, -3.869], [-3.869, -1.368, -3.869], [-5.804, -2.736, -3.869], [-7.738, -6.84, -3.869], [-9.673, -2.736, -3.869], [-7.738, 4.104, -3.869], [-1.935, -2.736, -3.869], [-3.869, -6.84, -3.869], [-5.804, 2.736, -3.869], [-7.738, -1.368, -3.869], [-3.869, -5.472, -1.935], [-1.935, 1.368, -1.935], [-3.869, 0.0, -1.935], [-5.804, -4.104, -1.935], [-7.738, 0.0, -1.935], [-9.673, -4.104, -1.935], [-7.738, 5.472, -1.935], [-1.935, -4.104, -1.935], [-7.738, -5.472, -1.935], [-5.804, 1.368, -1.935], [-1.935, -2.736, 0.0], [-3.869, -6.84, 0.0], [-5.804, -8.208, 0.0], [-3.869, -1.368, 0.0], [-5.804, 2.736, 0.0], [-7.738, -1.368, 0.0], [-9.673, -2.736, 0.0], [-7.738, 4.104, 0.0], [-5.804, -2.736, 0.0], [-7.738, -6.84, 0.0], [-7.738, 5.472, 1.935], [-1.935, -4.104, 1.935], [-3.869, -5.472, 1.935], [-1.935, 1.368, 1.935], [-7.738, -5.472, 1.935], [-5.804, 1.368, 1.935], [-7.738, 0.0, 1.935], [-9.673, -4.104, 1.935], [-3.869, 0.0, 1.935], [-5.804, -4.104, 1.935], [-9.673, -2.736, 3.869], [-7.738, 4.104, 3.869], [-1.935, -2.736, 3.869], [-3.869, -6.84, 3.869], [-5.804, -2.736, 3.869], [-7.738, -6.84, 3.869], [-5.804, 2.736, 3.869], [-7.738, -1.368, 3.869], [-5.804, -8.208, 3.869], [-3.869, -1.368, 3.869], [-7.748, 0.056, 5.734], [-9.645, -4.128, 5.805], [-7.724, 5.493, 5.769], [-1.96, -4.063, 5.854], [-3.884, -0.018, 5.83], [-5.816, -4.123, 5.792], [-7.727, -5.538, 5.844], [-5.798, 1.372, 5.814], [-3.887, -5.477, 5.762], [-1.941, 1.356, 5.828], [-7.728, -1.345, 7.609], [-7.659, 4.172, 7.714], [-3.893, -6.911, 7.738], [-7.753, -6.906, 7.848], [-9.631, -2.716, 7.686], [-3.896, -1.321, 7.851], [-5.814, -2.709, 7.68], [-5.832, 2.688, 7.778], [-1.877, -2.617, 7.77], [-5.863, -8.385, 7.851], [-3.768, -4.826, 8.811], [-7.906, -0.137, 9.593], [-7.798, -5.394, 9.707], [-5.804, -4.097, 9.585], [-7.486, 5.362, 9.754], [-1.874, -3.947, 9.726], [-9.632, -3.821, 9.778], [-5.93, 1.447, 9.821], [-4.043, -0.036, 9.903], [-1.877, 1.162, 9.914], [-4.764, -7.097, 10.85], [-8.64, -2.083, 11.415], [-6.117, 3.354, 11.511], [-7.719, -6.408, 11.855], [-1.689, -1.925, 11.964], [-4.384, -0.894, 12.18], [-5.689, -3.545, 12.392], [-3.244, 1.773, 12.637], [-7.156, 0.312, 12.577], [-10.064, -4.692, 12.742], [-2.584, -6.162, 12.668], [-3.966, -7.475, 13.899], [-6.708, 3.064, 15.427], [-4.498, -0.861, 15.261], [-2.942, -4.714, 15.31], [-8.762, -2.38, 15.164], [-6.774, -6.211, 15.102], [-4.564, -9.667, 15.842], [-9.484, -5.171, 15.822], [-7.767, 0.079, 18.451], [-5.839, -3.443, 18.291], [-3.834, -6.906, 18.809], [-9.669, -5.129, 18.842], [-3.824, 1.992, 18.418], [-2.015, -1.827, 18.452], [-8.534, -2.68, 22.39], [-6.858, -5.939, 21.655], [-4.899, -9.929, 21.873], [-6.737, 2.853, 21.521], [-4.984, -0.685, 21.563], [-2.807, -4.203, 21.669]]}, "structure_relaxed_in_r2scan": {"lattice_angstrom": [[-7.738, 5.472, 0.0], [-3.869, -10.944, 0.0], [4.484, 1.622, 36.47]], "species": ["P", "P", "Al", "Sr", "P", "P", "Sr", "Sr", "Sr", "Sr", "P", "P", "P", "Al", "P", "P", "Al", "Al", "Al", "Al", "Al", "Al", "Al", "Al", "Al", "P", "P", "P", "P", "P", "Al", "P", "Al", "P", "Al", "P", "Al", "P", "Al", "P", "Al", "P", "Al", "P", "Al", "P", "Al", "P", "Al", "P", "Al", "P", "Al", "P", "Al", "P", "Al", "P", "Al", "P", "Al", "P", "Al", "P", "Al", "P", "Al", "P", "Al", "P", "Al", "P", "Al", "P", "Al", "P", "Al", "P", "Al", "P", "Al", "P", "Al", "P", "Al", "P", "Al", "P", "Al", "P", "Al", "P", "Al", "P", "Al", "P", "Al", "P", "Al", "P", "P", "P", "P", "P", "Al", "P", "Al", "Al", "Al", "Al", "Al", "Al", "Al", "P", "Al", "P", "P", "P", "Al", "P", "Sr", "Al", "Al", "P", "Sr", "P", "Sr", "Sr", "Sr", "Sr", "P", "P", "Sr", "Sr", "Sr", "Sr", "Sr", "Sr", "P", "Sr", "Sr", "Sr", "Sr", "Sr", "Sr", "Sr", "Sr", "Sr", "Sr", "Sr", "Sr"], "cartesian_positions_angstrom": [[-8.229, 0.36, -15.05], [-2.63, -1.544, -14.346], [-9.734, -4.975, -12.532], [-8.322, 1.299, -12.31], [-7.455, -5.752, -11.879], [-7.53, 4.327, -11.822], [-7.5, -2.607, -11.456], [-2.967, -1.502, -11.248], [-4.969, 2.835, -11.015], [-4.644, -6.877, -11.064], [-5.823, -0.052, -11.092], [-2.058, 1.38, -9.937], [-9.69, -3.904, -9.764], [-7.708, 5.552, -9.781], [-1.81, -4.029, -9.708], [-5.644, -4.0, -9.661], [-7.697, -5.237, -9.572], [-7.272, 0.596, -9.201], [-4.298, 0.525, -9.072], [-3.724, -4.799, -8.674], [-5.867, 2.508, -7.786], [-5.922, -8.302, -7.862], [-9.64, -2.683, -7.766], [-5.77, -2.709, -7.691], [-1.805, -2.663, -7.749], [-7.831, -6.874, -7.847], [-7.683, -1.299, -7.77], [-7.648, 4.188, -7.8], [-3.827, -1.365, -7.74], [-3.926, -6.91, -7.728], [-3.848, 0.008, -5.788], [-5.831, -4.119, -5.793], [-7.769, -5.498, -5.844], [-5.794, 1.346, -5.743], [-7.719, 5.494, -5.828], [-1.929, -4.094, -5.837], [-3.891, -5.469, -5.779], [-1.93, 1.389, -5.839], [-7.727, -0.0, -5.784], [-9.658, -4.07, -5.825], [-5.804, -8.208, -3.869], [-3.869, -1.368, -3.869], [-5.804, -2.736, -3.869], [-7.738, -6.84, -3.869], [-9.673, -2.736, -3.869], [-7.738, 4.104, -3.869], [-1.935, -2.736, -3.869], [-3.869, -6.84, -3.869], [-5.804, 2.736, -3.869], [-7.738, -1.368, -3.869], [-3.869, -5.472, -1.935], [-1.935, 1.368, -1.935], [-3.869, 0.0, -1.935], [-5.804, -4.104, -1.935], [-7.738, 0.0, -1.935], [-9.673, -4.104, -1.935], [-7.738, 5.472, -1.935], [-1.935, -4.104, -1.935], [-7.738, -5.472, -1.935], [-5.804, 1.368, -1.935], [-1.935, -2.736, 0.0], [-3.869, -6.84, 0.0], [-5.804, -8.208, 0.0], [-3.869, -1.368, 0.0], [-5.804, 2.736, 0.0], [-7.738, -1.368, 0.0], [-9.673, -2.736, 0.0], [-7.738, 4.104, 0.0], [-5.804, -2.736, 0.0], [-7.738, -6.84, 0.0], [-7.738, 5.472, 1.935], [-1.935, -4.104, 1.935], [-3.869, -5.472, 1.935], [-1.935, 1.368, 1.935], [-7.738, -5.472, 1.935], [-5.804, 1.368, 1.935], [-7.738, 0.0, 1.935], [-9.673, -4.104, 1.935], [-3.869, 0.0, 1.935], [-5.804, -4.104, 1.935], [-9.673, -2.736, 3.869], [-7.738, 4.104, 3.869], [-1.935, -2.736, 3.869], [-3.869, -6.84, 3.869], [-5.804, -2.736, 3.869], [-7.738, -6.84, 3.869], [-5.804, 2.736, 3.869], [-7.738, -1.368, 3.869], [-5.804, -8.208, 3.869], [-3.869, -1.368, 3.869], [-7.747, 0.048, 5.756], [-9.651, -4.114, 5.807], [-7.725, 5.492, 5.786], [-1.954, -4.064, 5.838], [-3.885, -0.017, 5.843], [-5.817, -4.112, 5.792], [-7.73, -5.52, 5.848], [-5.798, 1.376, 5.806], [-3.885, -5.466, 5.789], [-1.946, 1.358, 5.818], [-7.728, -1.35, 7.635], [-7.681, 4.162, 7.713], [-3.907, -6.908, 7.734], [-7.761, -6.886, 7.835], [-9.646, -2.712, 7.71], [-3.894, -1.322, 7.848], [-5.803, -2.722, 7.712], [-5.838, 2.697, 7.774], [-1.894, -2.649, 7.787], [-5.873, -8.371, 7.842], [-3.758, -4.808, 8.784], [-7.887, -0.098, 9.605], [-7.798, -5.397, 9.72], [-5.801, -4.131, 9.592], [-7.522, 5.397, 9.731], [-1.872, -3.955, 9.743], [-9.638, -3.829, 9.786], [-5.923, 1.439, 9.791], [-4.035, -0.032, 9.895], [-1.892, 1.18, 9.877], [-4.789, -7.05, 10.829], [-8.707, -2.057, 11.405], [-6.109, 3.324, 11.442], [-7.779, -6.454, 11.83], [-1.675, -1.945, 12.01], [-4.393, -0.897, 12.138], [-5.787, -3.506, 12.406], [-3.148, 1.747, 12.664], [-7.148, 0.336, 12.636], [-10.147, -4.728, 12.768], [-2.634, -6.172, 12.662], [-3.986, -7.564, 13.851], [-6.711, 3.054, 15.476], [-4.44, -0.817, 15.262], [-3.0, -4.723, 15.291], [-8.798, -2.356, 15.112], [-6.808, -6.284, 15.105], [-4.533, -9.66, 15.887], [-9.465, -5.165, 15.773], [-7.702, 0.107, 18.358], [-5.886, -3.501, 18.199], [-3.758, -6.924, 18.838], [-9.661, -5.171, 18.825], [-3.786, 2.06, 18.475], [-1.987, -1.779, 18.483], [-8.43, -2.727, 22.498], [-6.789, -5.926, 21.55], [-4.816, -9.871, 21.923], [-6.684, 2.824, 21.44], [-4.94, -0.777, 21.461], [-2.713, -4.254, 21.739]]}}], "notes_on_the_results": {"notes": ["in cells 1, 2 and 3 the two interfaces together are rich in the semiconductor's anions, as the search could choose among a face's endings and add atoms; a real contact with fewer to draw on could have another barrier", "at electron barriers under 0.04 eV the Fermi level is inside r²SCAN's own conduction band, whose electrons may hold the barrier up", "in all of its cells the two crystals have mixed, so the interface isn't abrupt: the barrier there is that of the mixed layer found, and not of the contact's own crystal and face, and the interface energy includes the heat of that reaction, as far as this thin cell and short search let it go", "the search could add or remove atoms at the chemical potentials given, as if from a reservoir, and the interface energy includes what that gained; had the two crystals been their only source, with pure elements left over, the same cells would give −0.56 J/m², or less if those elements reacted in turn", "in cell 1 the thin contact has sheared, changed its structure or lost its order, as most atoms in its middle have left its crystal's sites, and the interface energy includes what that gained"]}, "run_times": ["structure search with the learned potential PET-MAD, 3 runs (123 to 151 atoms): 611 to 778 s each on 16 vCPUs (AMD EPYC).", "r²SCAN relaxation in our DFT code, 3 runs (123 to 151 atoms): 142 to 245 s each on 16 vCPUs (AMD EPYC, Intel Xeon).", "r²SCAN single point in our DFT code (125 atoms): 170 s on 16 vCPUs (AMD EPYC).", "r²SCAN single point in our DFT code, 2 runs (123 to 151 atoms): 101 to 146 s each on 16 vCPUs (AMD EPYC)."]}